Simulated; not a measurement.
{"series": "Loss of L from SnCl4L as a neutral molecule, in the gas", "what_changes": "the ligand L", "about": "These values are gathered from the members' own records, and the series may have further members that aren't given here. A pair of members is compared in the methods that have both. The methods disagree on it if two put it in opposite orders, each by more than any stated margin, and it's otherwise too close to tell if one is within that margin. Signs are counted likewise. A percentage is null where the mean size is within the margin. Agreement between methods doesn't show that they're right.", "quantities": [{"quantity": "the reaction's enthalpy at 298 K, in kJ/mol", "methods_and_checks": ["Single points, in Gaussian bases, on PBE0-D3(BJ) structures, with shared vibrational and spin–orbit terms. CCSD(T) is in a triple-zeta basis, with MP2's correction to quadruple zeta. A member may never have been made. The check that follows covers only the members that are marked as within it. On 25 measured binding enthalpies of neutral ligands (mostly CO on transition metals, and amines and ethers on group 13), ωB97M-V is off by a mean of 13 kJ/mol (12%), and misses the marks that were set beforehand."], "members": [{"member": "SnCl4(C2H4) (L = C2H4, ethylene)", "note": "In the lowest form found, C2H4 is only loosely held, over 1.3 times the sum of the covalent radii from the centre.", "ωB97M-V": 10.0, "PBE0-D3(BJ)": 10.1, "r²SCAN-D4": 8.5, "ωB97M(2)": 8.0, "CCSD(T)": 8.4}, {"member": "SnCl4(PH3) (L = PH3, phosphine)", "ωB97M-V": 7.6, "PBE0-D3(BJ)": 16.2, "r²SCAN-D4": 13.6, "ωB97M(2)": 6.6, "CCSD(T)": 4.2}, {"member": "SnCl4(PMe3) (L = PMe3, trimethylphosphine)", "ωB97M-V": 80.5, "PBE0-D3(BJ)": 95.0, "r²SCAN-D4": 92.2, "ωB97M(2)": 79.3, "CCSD(T)": 76.3}, {"member": "SnCl4(AsH3) (L = AsH3, arsine)", "note": "In the lowest form found, AsH3 is only loosely held, over 1.3 times the sum of the covalent radii from the centre.", "ωB97M-V": 7.9, "PBE0-D3(BJ)": 9.0, "r²SCAN-D4": 5.0, "ωB97M(2)": 6.3, "CCSD(T)": 5.7}, {"member": "SnCl4(NH3) (L = NH3, ammine)", "ωB97M-V": 61.5, "PBE0-D3(BJ)": 62.2, "r²SCAN-D4": 65.7, "ωB97M(2)": 60.1, "CCSD(T)": 57.2}, {"member": "SnCl4(NH2Me) (L = NH2Me, methylamine)", "ωB97M-V": 78.0, "PBE0-D3(BJ)": 78.4, "r²SCAN-D4": 81.8, "ωB97M(2)": 77.9, "CCSD(T)": 76.2}, {"member": "SnCl4(NHMe2) (L = NHMe2, dimethylamine)", "ωB97M-V": 81.4, "PBE0-D3(BJ)": 80.4, "r²SCAN-D4": 83.3, "ωB97M(2)": 82.4, "CCSD(T)": 82.3}, {"member": "SnCl4(NMe3) (L = NMe3, trimethylamine)", "ωB97M-V": 76.8, "PBE0-D3(BJ)": 74.1, "r²SCAN-D4": 76.3, "ωB97M(2)": 78.6, "CCSD(T)": 79.6}, {"member": "SnCl4(py) (L = py, pyridine)", "ωB97M-V": 64.0, "PBE0-D3(BJ)": 64.2, "r²SCAN-D4": 66.9, "ωB97M(2)": 65.5, "CCSD(T)": 63.7}, {"member": "SnCl4(NCMe) (L = NCMe, acetonitrile)", "ωB97M-V": 25.7, "PBE0-D3(BJ)": 24.5, "r²SCAN-D4": 26.6, "ωB97M(2)": 24.9, "CCSD(T)": 22.4}, {"member": "SnCl4(OH2) (L = OH2, aqua)", "ωB97M-V": 28.4, "PBE0-D3(BJ)": 25.4, "r²SCAN-D4": 30.6, "ωB97M(2)": 25.3, "CCSD(T)": 22.0}, {"member": "SnCl4(OMe2) (L = OMe2, dimethyl ether)", "ωB97M-V": 37.8, "PBE0-D3(BJ)": 31.2, "r²SCAN-D4": 35.1, "ωB97M(2)": 36.9, "CCSD(T)": 36.4}, {"member": "SnCl4(thf) (L = thf, tetrahydrofuran)", "ωB97M-V": 54.4, "PBE0-D3(BJ)": 46.2, "r²SCAN-D4": 51.7, "ωB97M(2)": 53.5, "CCSD(T)": 52.4}, {"member": "SnCl4(SMe2) (L = SMe2, dimethyl sulfide)", "ωB97M-V": 46.2, "PBE0-D3(BJ)": 52.8, "r²SCAN-D4": 53.2, "ωB97M(2)": 44.6, "CCSD(T)": 42.4}], "agreement": {"margin": 4.0, "all methods": {"on_each_member's_sign": {"agree": 14, "disagree": 0}, "on_each_pair's_order": {"agree": 79, "disagree": 3, "too_close_to_tell": 9}}, "PBE0-D3(BJ) against ωB97M-V": {"on_each_member's_sign": {"agree": 14, "disagree": 0}, "on_each_pair's_order": {"agree": 80, "disagree": 1, "too_close_to_tell": 10}, "mean_difference": 0.679, "mean_absolute_difference_as_percent_of_the_mean_size": 8.3, "mean_absolute_difference_in_changes_between_members_as_percent_of_their_mean_size": 19.7}, "r²SCAN-D4 against ωB97M-V": {"on_each_member's_sign": {"agree": 14, "disagree": 0}, "on_each_pair's_order": {"agree": 80, "disagree": 0, "too_close_to_tell": 11}, "mean_difference": 2.16, "mean_absolute_difference_as_percent_of_the_mean_size": 7.7, "mean_absolute_difference_in_changes_between_members_as_percent_of_their_mean_size": 14.8}, "ωB97M(2) against ωB97M-V": {"on_each_member's_sign": {"agree": 14, "disagree": 0}, "on_each_pair's_order": {"agree": 80, "disagree": 0, "too_close_to_tell": 11}, "mean_difference": -0.736, "mean_absolute_difference_as_percent_of_the_mean_size": 2.9, "mean_absolute_difference_in_changes_between_members_as_percent_of_their_mean_size": 4.7}, "CCSD(T) against ωB97M-V": {"on_each_member's_sign": {"agree": 14, "disagree": 0}, "on_each_pair's_order": {"agree": 80, "disagree": 0, "too_close_to_tell": 11}, "mean_difference": -2.21, "mean_absolute_difference_as_percent_of_the_mean_size": 5.8, "mean_absolute_difference_in_changes_between_members_as_percent_of_their_mean_size": 8.1}}}, {"quantity": "the length of the bond that breaks, in Å", "methods_and_checks": ["Relaxed in PBE0-D3(BJ), in the DFT code. On 33 measured gas-phase bond lengths, PBE0-D3(BJ) is off by a mean of 0.009 Å (0.5%), and passes the marks that were set beforehand."], "members": [{"member": "SnCl4(PH3) (L = PH3, phosphine)", "PBE0-D3(BJ)": 2.87}, {"member": "SnCl4(PMe3) (L = PMe3, trimethylphosphine)", "PBE0-D3(BJ)": 2.616}, {"member": "SnCl4(NH3) (L = NH3, ammine)", "PBE0-D3(BJ)": 2.34}, {"member": "SnCl4(NH2Me) (L = NH2Me, methylamine)", "PBE0-D3(BJ)": 2.327}, {"member": "SnCl4(NHMe2) (L = NHMe2, dimethylamine)", "PBE0-D3(BJ)": 2.351}, {"member": "SnCl4(NMe3) (L = NMe3, trimethylamine)", "PBE0-D3(BJ)": 2.401}, {"member": "SnCl4(py) (L = py, pyridine)", "PBE0-D3(BJ)": 2.362}, {"member": "SnCl4(NCMe) (L = NCMe, acetonitrile)", "PBE0-D3(BJ)": 2.517}, {"member": "SnCl4(OH2) (L = OH2, aqua)", "PBE0-D3(BJ)": 2.473}, {"member": "SnCl4(OMe2) (L = OMe2, dimethyl ether)", "PBE0-D3(BJ)": 2.486}, {"member": "SnCl4(thf) (L = thf, tetrahydrofuran)", "PBE0-D3(BJ)": 2.364}, {"member": "SnCl4(SMe2) (L = SMe2, dimethyl sulfide)", "PBE0-D3(BJ)": 2.739}]}]}